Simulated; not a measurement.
{"formula": "ZrAuZnSn", "space_group": "Pmmm", "property": "optical response and colour of a metal", "method": {"name": "r²SCAN", "program": "dft", "known_error": "In our tests on 21 metals, its reflectance near 633 nm missed the measured one by 4 percentage points in the median, but by 19 to 28 in copper, TiN and AuAl₂, and in an earlier test by 38 in VN."}, "notes": ["The spectrum is that of independent particles, without local fields or spin–orbit coupling. The free electrons' damping isn't calculated, but taken as 0.1 eV. The transitions between bands are smeared by 0.1 eV, and their lifetimes, which would smooth peaks and dips, are left out.", "A reflectance is a flat surface's at normal incidence, and the colour is that of its mirror reflection in daylight. They and ε are means over polarisations. The film is free-standing and has that mean ε, and the sunlight is AM1.5G. The sphere is far smaller than the wavelength, and a value for a range is a mean over photon energy.", "r²SCAN puts the filled d bands of Au too high, so any transitions from them begin too low, in a true metal by some tenths of an eV.", "The lowest plasmon is taken as the first energy at which ε₁ rises through zero with an ε₂ under 2, or under 5 if that zero is sharp. The strongest peak of energy loss can lie far higher. Over 8 eV ε₁ often grazes zero, so the plasmon can be many eV wide, and another zero could have counted. Its energy hasn't been tested against measurement."], "values": {"unscreened_plasma_energy_of_free_electrons_eV": 4.82, "least_unscreened_plasma_energy_over_polarisations_eV": 4.26, "polarisation_of_plasmon_and_onset": "along a", "lowest_plasmon_eV": 13.89, "interband_onset_eV": null, "reflectance_percent": {"450 nm": 51, "550 nm": 54, "633 nm": 49, "650 nm": 49}, "permittivity_at_633_nm": {"ε1": 9.3, "ε2": 20}, "interband_ε2": {"0.5 eV": 27, "0.75 eV": 24, "1 eV": 22, "1.25 eV": 18, "1.5 eV": 18, "2 eV": 21, "3 eV": 17, "5 eV": 12}, "colour_CIELAB": {"L*": 78, "a*": -4, "b*": 1, "C*": 4}, "sunlight_absorbed_by_an_opaque_piece_percent": 46, "daylight_through_a_10_nm_film_percent": 19, "width_of_hyperbolic_range_eV": 0.0, "absorption_of_a_small_sphere_in_water_um2_per_um3": {"400 to 700 nm": 12, "700 to 1350 nm": 6.2}, "mean_interband_ε2_from_800_to_2500_nm": 21}, "structure": {"cell": {"a": 4.132, "b": 4.213, "c": 4.354}, "sites": [["Zr", "1a", 0, 0, 0], ["Au", "1g", 0, 0.5, 0.5], ["Zn", "1d", 0.5, 0, 0.5], ["Sn", "1f", 0.5, 0.5, 0]], "relaxed_in": "r²SCAN", "starting_structure": "a calculated one from the Alexandria database"}, "ground_state": {"method": "r²SCAN", "program": "dft", "energy_above_hull_meV_per_atom": 23, "magnetic_order": "none"}, "notes_on_the_results": {"notes": ["The free electrons' plasma energy is 4.82 eV (5.2 along a, 5.0 along b and 4.3 along c). The plasmon is given for light polarised along a, where the crystal conducts best. That polarisation's ε₁ first rises through zero at 1.24 eV, but with an ε₂ of 18 that is too damped to count as a plasmon. The lowest zero that is sharp, or has little loss, is the plasmon at 13.89 eV.", "Up to 8 eV, the mean ε₂ of the transitions between bands has a local peak of 25 at 2.2 eV. For light polarised along a, the ε₂ of the transitions between bands is already over 1 at 0.3 eV, the lowest energy that is looked at, so no onset is given. A clear window, in which it stays under 1 just above the plasmon, is looked for only where the plasmon lies under 5 eV.", "At 633 nm, depending on the polarisation, it reflects 45% along a, 50% along b and 52% along c, a contrast of 7 points.", "The absorption of a small sphere of it in water has no strong, clear peak between 0.5 and 5 eV, but rises to 46 μm² per μm³ by 5 eV. The sphere's plasmon needs ε₁ near −3.5 and a small ε₂.", "From 2.31 eV to 4.23 eV, ε₁ is negative for one polarisation and positive for another, and that is the widest of several such stretches. But to count as hyperbolic it has to be larger in size than ε₂ in both, and no such range is 0.05 eV wide. Within that stretch it comes nearest at 3.22 eV, where ε is 4.6 + 16i along a, −1.3 + 14i along b and −4.7 + 16i along c."]}, "run_times": {"this_property": ["r²SCAN single point with independent-particle optics (4 atoms, 784 k-points, 28 empty bands, k·p interpolation between the k-points): 8.6 min on 4 vCPUs (AMD EPYC)."]}}